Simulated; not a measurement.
{"formula": "Sc3Au2Ga3", "space_group": "P-62m", "property": "Mössbauer parameters", "of": {"nucleus": "197Au"}, "method": {"name": "r²SCAN", "program": "dft", "known_error": "Those of linear gold(I) were 11 to 38% too small, and those of square-planar gold(III) up to 1.9 mm/s off, most of all where the measured one is near zero."}, "notes": ["Spin–orbit coupling is left out, which can move the gradients at and beside Au. In our tests it moved some heavy elements' by next to nothing, and Bi's in Bi₂Se₃ by over half.", "The line was fitted to shifts from −1.47 to +2.45 mm/s, so one outside that range may be further off."], "structure": {"cell": {"a": 7.135, "c": 3.437}, "sites": [["Sc", "3f", 0.3911, 0, 0], ["Au", "2d", "1/3", "2/3", 0.5], ["Ga", "3g", 0.7682, 0, 0.5]], "relaxed_in": "r²SCAN", "starting_structure": "a calculated one from the Alexandria database"}, "values": {"sites": {"Au": {"isomer_shift_mm_per_s": null, "quadrupole_splitting_mm_per_s": 1.1, "Vzz_1e21_V_per_m2": 10.3, "asymmetry": 0, "Vzz_axis": "along c"}}}, "ground_state": {"method": "r²SCAN", "program": "dft", "energy_above_hull_meV_per_atom": 90, "magnetic_order": "none"}, "notes_on_the_results": {"notes": ["The parameters are for atoms at rest. Velocities are for the γ ray of 77.3 keV. The splitting has the sign of eQVzz, for the ground level's tabulated quadrupole moment Q of +547 mb (Stone, IAEA, INDC(NDS)-0833, 2021).", "At Au the isomer shift comes out as +6.49 mm/s.", "By Löwdin's projections in the DFT code, Au's d orbitals hold 9.53 electrons, and dxy + dx²−y² − (dxz + dyz)/2 − dz² is −0.03, with z along the axis of Vzz. These counts move charge from anions to cations, so they compare only between sites with like neighbours, and to about 0.03 electron. A positive imbalance makes Vzz more positive, but uneven p orbitals, which aren't counted, often outweigh it.", "The isomer shift is against a source in Pt, from the density at the nucleus by a straight line that is fitted to the measured shifts of 12 sites. It misses those by nearly a fifth of their range, so the shift isn't given as a value."]}, "run_times": {"this_property": ["r²SCAN single point with electric field gradients (8 atoms, 3,456 k-points): 89 s on 4 vCPUs (Intel Xeon).", "r²SCAN single point with electric field gradients on a coarser k-mesh as a check (8 atoms, 1,539 k-points): 30 s on 4 vCPUs (Intel Xeon).", "r²SCAN single point (8 atoms, 686 k-points): 23 s on 4 vCPUs (Intel Xeon).", "Together these used 9.5 vCPU-minutes."]}}